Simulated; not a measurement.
{"formula": "SrGa2I8", "space_group": "C2/m", "property": "orbital make-up of the electronic states", "method": {"name": "r²SCAN+rVV10, with Löwdin's projections of the states", "program": "our DFT code", "known_error": "In our tests on 61 crystals, our DFT code and VASP agreed within 0.05 eV on a centre and 1 point on a share nine times in ten, but another choice of orbitals often changes a share by 10 to 60% of itself, and typically moves a centre by 0.1 eV, or by 0.3 for an early metal's d and 0.7 for a metal's p."}, "notes": ["Our DFT code projects the states on free atoms' orbitals, made orthogonal by Löwdin's method, and our own script averages over energy, so counts and shares are approximate.", "A shell's centre is the mean energy of the middle 80% of its filled states, over all its element's atoms, and its marks are the means around their 10% and 90% points. Its count includes its share of the bonds, so a formally empty shell has one too.", "Energies are from the valence-band top, and states are counted down to −17 eV. A shell may have gaps between its marks, so its centre is a mean and needn't be a level. Weight in a distant band can pull a mark far out, and the centre too.", "The shares of the highest filled and the lowest empty state are means over any states that are degenerate with them. Those within 0.3 eV can differ, since a flatter band nearby can outweigh that state.", "The rest of the states lies in shells that aren't named, such as most elements' outer s, or in no orbital, as between the atoms. Most metals' empty p shells aren't projected on, so their neighbours' counts and shares take in part of that weight.", "The empty d shell of Sr is projected on for the shares, and not for the counts.", "The d shell of Sr is wide enough to take in part of the neighbours' states, so its weight in the filled states can be too high.", "These states are calculated without spin–orbit coupling, which would split I 5p.", "The remaining notes are on the crystal's structure and ground state.", "The gap of a halide in r²SCAN+rVV10 is typically 25 to 35% too narrow, by our tests.", "With spin–orbit coupling a gap in r²SCAN+rVV10 is usually too narrow, so it needn't be nearer the real one than the gap without."], "caution": "The crystal's structure or ground state is in some doubt; see the notes after the results.", "values": {"filled_shells": {"Ga 4s": {"electrons_per_atom": 1.1, "centre_eV": -6.67, "lower_mark_eV": -12.2, "upper_mark_eV": -5.3}, "Ga 4p": {"electrons_per_atom": 1.8, "centre_eV": null, "lower_mark_eV": null, "upper_mark_eV": -1.9}, "I 5p": {"electrons_per_atom": 5.3, "centre_eV": -1.22, "lower_mark_eV": -3.1, "upper_mark_eV": -0.2}}, "shares_within_0.3_eV_of_the_valence_band_top_percent": {"I 5p": 98, "Sr 4d": 1, "the rest": 1}, "shares_within_0.3_eV_of_the_conduction_band_bottom_percent": {"I 5p": 42, "Ga 4s": 41, "Sr 4d": 8, "Ga 4p": 1, "the rest": 9}, "shares_of_the_highest_filled_state_percent": {"I 5p": 99}, "shares_of_the_lowest_empty_state_percent": {"Ga 4s": 41, "I 5p": 37, "Sr 4d": 13, "the rest": 8}}, "structure": {"cell": {"a": 14.145, "b": 9.917, "c": 7.195, "beta": 99.68}, "sites": [["Sr", "2a", 0, 0, 0], ["Ga", "4i", 0.2009, 0, 0.6623], ["I", "4i", 0.198, 0, 0.3026], ["I", "4i", 0.3761, 0, 0.8089], ["I", "8j", 0.1093, 0.2086, 0.7539]], "relaxed_in": "r²SCAN+rVV10", "starting_structure": "a calculated one from the Open Quantum Materials Database"}, "ground_state": {"method": "r²SCAN+rVV10", "program": "our DFT code", "energy_above_hull_meV_per_atom": 24, "magnetic_order": "none"}, "notes_on_the_results": {"notes": ["Part of Ga 4p lies far down, among the s bands, which pull its lower mark down to −11.6 eV, and can pull its centre too, which comes out at −4.89 eV, so neither is given as a value.", "The remaining notes are on the crystal's structure and ground state.", "The crystal lies 24 meV per atom above another structure of this formula, one built by analogy with a form of SrAl₂Cl₈, in space group P2/c."]}, "run_times": {"this_property": ["Our DFT code, r²SCAN+rVV10 single point with density of states, 2 runs (11 atoms, 36 k-points, 392-point k-mesh for the density of states): 57 to 82 s each on 16 vCPUs (Intel Xeon).", "Of these, the runs added for the analysis of the shells (methods run: r²SCAN+rVV10) used 22 vCPU-minutes.", "Of these, the runs added for the analysis of the band edges (methods run: r²SCAN+rVV10) used 15 vCPU-minutes.", "A calculation may also rest on runs that weren't added for it."]}}